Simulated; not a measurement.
{"series": "Permittivity and gap: rutile TiO₂, as a (110) film strained 50% of the way to the lattice of an electrode", "what_changes": "the electrode", "about": "These values are gathered from the members' own records, and the series may have further members that aren't given here. A pair of members is compared in the methods that have both. The methods disagree on it if two put it in opposite orders, each by more than any stated margin, and it's otherwise too close to tell if one is within that margin. Signs are counted likewise. A percentage is null where the mean size is within the margin. Agreement between methods doesn't show that they're right.", "quantities": [{"quantity": "1000 over the static permittivity normal to the film", "methods_and_checks": ["DFT in VASP at 0 K, in small ordered cells, from structures that the learned potential PET-MAD proposed. Each functional has its own relaxations. A ferroelectric cell's permittivity is that of one frozen domain. So a dopant or strain that makes it more polar can lower it here, and yet raise it at room temperature, by bringing the Curie point nearer. No such permittivity has a check against measurements. Of the checks against measurements that bear on such cells, r²SCAN+rVV10 passed 1 and missed 3, as the members' records say. Undoped rutile TiO₂ is much too soft here. Its permittivity in r²SCAN+rVV10 is about 270 along a and 440 along c, against a measured 90 and 167 at room temperature, and 115 and 251 at 4 K (Samara and Peercy). So it probably turns polar too readily with strain or dopants. In PBEsol even the stress-free crystal distorts, by its vibration at (½, ½, ¼), which the real one doesn't."], "members": [{"member": "IrO₂", "note": "By formal charges, its ions' shifts give a polarisation in µC/cm² of 22.4 in r²SCAN+rVV10, 29.2 in PBEsol and 21.1 in the LDA. Its own record lists a doubt.", "PBEsol": 6.9}, {"member": "MoO₂", "PBEsol": 8.1}, {"member": "RhO₂", "note": "By formal charges, its ions' shifts give a polarisation in µC/cm² of 0 in r²SCAN+rVV10, 19.8 in PBEsol and 1.6 in the LDA. Its own record lists a doubt.", "PBEsol": 3.4}, {"member": "RuO₂", "note": "By formal charges, its ions' shifts give a polarisation in µC/cm² of 12.8 in r²SCAN+rVV10, 21.7 in PBEsol and 7 in the LDA. Its own record lists a doubt.", "PBEsol": 4.0}, {"member": "SnO₂", "note": "By formal charges, its ions' shifts give a polarisation in µC/cm² of 23.3 in r²SCAN+rVV10, 40 in PBEsol and 33.1 in the LDA. Its own record lists a doubt.", "PBEsol": 17.1}, {"member": "WO₂", "PBEsol": 9.0}], "agreement": {"margin": 0.4, "all methods": {"on_each_member's_sign": {"agree": 6, "disagree": 0}, "on_each_pair's_order": {"agree": 12, "disagree": 2, "too_close_to_tell": 1}}}}, {"quantity": "1000 over the mean static permittivity"}, {"quantity": "the permittivity between fields of ±1 MV/cm normal to the film", "methods_and_checks": ["DFT in VASP at 0 K, in small ordered cells, from structures that the learned potential PET-MAD proposed. Each functional has its own relaxations. Of the checks against measurements that bear on such cells, r²SCAN+rVV10 passed none and missed 1, as the members' records say."], "members": [{"member": "IrO₂", "note": "Its own record lists a doubt.", "PBEsol": 147.0}, {"member": "MoO₂", "PBEsol": 114.0}, {"member": "RhO₂", "note": "Its own record lists a doubt.", "PBEsol": 331.0}, {"member": "RuO₂", "note": "Its own record lists a doubt.", "PBEsol": 338.0}, {"member": "SnO₂", "note": "Its own record lists a doubt.", "PBEsol": 59.0}, {"member": "WO₂", "PBEsol": 105.0}], "agreement": {"margin": 7.3, "all methods": {"on_each_member's_sign": {"agree": 6, "disagree": 0}, "on_each_pair's_order": {"agree": 11, "disagree": 2, "too_close_to_tell": 2}}}}, {"quantity": "the gap, in eV", "methods_and_checks": ["DFT in VASP at 0 K, in small ordered cells, from structures that the learned potential PET-MAD proposed. Each functional has its own relaxations, but for the hybrids and any G₀W₀, which are on the r²SCAN+rVV10 structures. Of the checks against measurements that bear on such cells, HSE06 passed 1 and missed none, as the members' records say."], "members": [{"member": "IrO₂", "note": "Its own record lists a doubt.", "PBEsol": 2.02, "HSE06": 3.49, "dielectric-dependent hybrid": 3.1}, {"member": "MoO₂", "PBEsol": 1.98, "HSE06": 3.5, "dielectric-dependent hybrid": 3.18}, {"member": "RhO₂", "note": "Its own record lists a doubt.", "PBEsol": 1.93, "HSE06": 3.39, "dielectric-dependent hybrid": 2.96}, {"member": "RuO₂", "note": "Its own record lists a doubt.", "PBEsol": 1.94, "HSE06": 3.44, "dielectric-dependent hybrid": 3.02}, {"member": "SnO₂", "note": "Its own record lists a doubt.", "PBEsol": 2.07, "HSE06": 3.51, "dielectric-dependent hybrid": 3.18}, {"member": "WO₂", "PBEsol": 1.99, "HSE06": 3.52, "dielectric-dependent hybrid": 3.21}], "agreement": {"margin": 0.02, "all methods": {"on_each_member's_sign": {"agree": 6, "disagree": 0}, "on_each_pair's_order": {"agree": 8, "disagree": 3, "too_close_to_tell": 4}}}}]}